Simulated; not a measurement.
{"formula": "KLi4NbO5", "space_group": "P-1", "property": "doping limits", "method": {"name": "r²SCAN supercells of the charged native defects, at one k-point, corrected for their size, and set against HSE06's band edges", "program": "VASP 6.6.1, with our DFT code for the band edges and the permittivity, and pydefect 0.10.1 for the correction", "known_error": "Where two crystals' limits differed by 0.75 eV or more, the one with the lower value had reached the higher measured carrier density in 26 of 26 p-type pairs, mostly against three oxides, and 36 of 47 n-type ones, and in wide gaps the limits can be too hopeful by 0.7 eV or more."}, "notes": ["A limit is the Fermi level at which the first of these native defects costs nothing, and says nothing of whether a dopant dissolves or is shallow.", "Aligned by the mean electrostatic potential, HSE06's valence-band top lies 0.75 eV below r²SCAN's, and its conduction-band bottom 0.38 eV above r²SCAN's, whose gap is 4.46 eV with the supercell's settings. HSE06 can make a gap this wide too narrow, and both limits too hopeful. In our tests the limits were up to 0.7 eV too hopeful in main-group oxides and nitrides, and the gaps fell shortest in salts, while those of titanates and a tantalate were about right. The chemical potentials are bounded by the crystal's competing phases, calculated in our DFT code with r²SCAN at 0 K, and by O₂ at 1000 K and 1 bar, with free energies from CODATA and the NIST-JANAF tables. Any lower form of its own formula is ignored.", "The remaining notes are on the crystal's structure and ground state.", "In a wide-gap oxide of Ti, V, Nb, Ta, Mo or W, the gap in r²SCAN is typically 0 to 15% below the measured edge of absorption, by our tests."], "structure": {"cell": {"a": 5.774, "b": 5.886, "c": 8.212, "alpha": 88.22, "beta": 79.08, "gamma": 60.74}, "sites": [["K", "2i", 0.1139, 0.237, 0.0829], ["Li", "2i", 0.0952, 0.6107, 0.4159], ["Li", "2i", 0.1603, -0.0018, 0.3788], ["Li", "2i", 0.3859, 0.6637, 0.1142], ["Li", "2i", 0.4079, 0.3956, 0.602], ["Nb", "2i", 0.3558, 0.9396, 0.6988], ["O", "2i", 0.0221, 0.8158, 0.2257], ["O", "2i", 0.2408, 0.7562, 0.553], ["O", "2i", 0.2799, 0.2351, 0.4659], ["O", "2i", 0.424, 0.7125, 0.869], ["O", "2i", 0.474, 0.1649, 0.7785]], "relaxed_in": "r²SCAN", "starting_structure": "a calculated one from the Materials Project"}, "values": {"host_band_gap_eV": 5.59, "p_type_limit_above_valence_band_eV": 0.94, "n_type_limit_below_conduction_band_eV": 1.16, "growth_for_these_limits": "the best for each doping"}, "ground_state": {"method": "r²SCAN", "program": "our DFT code", "energy_above_hull_meV_per_atom": 0, "magnetic_order": "none"}, "notes_on_the_results": {"notes": ["The limits are from vacancies of K, Li, Nb and O; the vacancy of a whole NbO₅ ion; interstitial K, Li, Nb and O; the antisites O on K, O on Li, O on Nb, K on O, Li on O, Nb on O, Nb on K, Nb on Li and Li on Nb. Of the sites of Li and O, only three each were calculated. Net charges are in brackets, with any spin. With its electrons paired, each is taken at its usual charges, or, if it has none, at growing charges of both signs, up to one that is too great for it, and beyond 4 only as far as its ions' full charges lead. Unpaired electrons are tried where one of those states has a level for them. A listed state needn't be the defect's stable one anywhere in the gap, and at a high charge may include carriers that the host traps beside it. No molecular ion was calculated as an interstitial. The supercell has 88 atoms, and its images lie 10.3 Å apart. There, at one mean-value k-point, away from Γ, VASP relaxed 164 defect structures with PBEsol, and then, with r²SCAN, each defect's best at each charge that it held. A relaxation stops, often at its first step in the second functional, once it is predicted to gain under 4 meV more in the first or 8 meV in the second, and that gain is counted. One that runs out of steps may have up to 50 meV left. The size correction (after Kumagai and Oba) uses a static permittivity of 9.7 to 13.5 by axis.", "p-type limit: 0.94 eV, counted from the valence-band top into the gap. With the Fermi level there, interstitial Li (+) costs nothing. This is in the growth that favours p-type doping most, with chemical potentials, counted from the elements at 0 K, of −1.94 eV for K, −2.56 eV for Li, −8.94 eV for Nb and −1.10 eV for O, in equilibrium with O₂ gas at 1000 K and 1 bar, solid K₃NbO₄ (structure by analogy) and solid Li₈Nb₂O₉ from the Materials Project. The limit depends on how stable solid K₃NbO₄ really is, for which only a predicted structure was used.", "In that growth, with the Fermi level at the valence-band top, the formation energies, in the order in which the donors would pin it, are −0.94 eV for interstitial Li (+), −1.32 eV for the O vacancy (2+), −2.30 eV for Nb on Li (4+), −1.65 eV for Li on O (3+), −0.90 eV for K on O (3+), −0.77 eV for Nb on K (4+), −0.38 eV for the NbO₅ vacancy (5+), −0.21 eV for interstitial Nb (5+), 0.88 eV for Nb on O (7+), 0.70 eV for Nb on Li (3+, spin 1/2), 1.68 eV for Nb on O (6+, spin 1/2), 1.39 eV for the NbO₅ vacancy (4+, spin 1/2), 1.89 eV for interstitial Nb (4+, spin 1/2), 1.50 eV for Nb on K (3+, spin 1/2), 1.26 eV for Li on O (2+, spin 1/2), 3.44 eV for Nb on O (5+, spin 1), 2.15 eV for O on Li (3+), 2.07 eV for O on Li (2+, spin 1/2), 1.13 eV for interstitial K (+), 2.61 eV for K on O (2+, spin 1/2), 5.44 eV for Nb on O (4+, spin 1/2), 1.87 eV for the O vacancy (+, spin 1/2), 2.26 eV for O on Li (+), 8.36 eV for Nb on O (3+), 4.99 eV for Li on O (+), 11.74 eV for Nb on O (2+, spin 1/2), 6.26 eV for O on Nb (+, spin 1), 6.69 eV for K on O (+) and 15.55 eV for Nb on O (+, spin 1). Where a defect costs more at a greater charge, by these energies it never takes that charge with the Fermi level in the gap. For a lower form of Nb on O (7+) there is only a rough estimate from PBEsol, by which it would pin the Fermi level later. Interstitial Li (+) has 4 O at 2.00 to 2.10 Å.", "n-type limit: 1.16 eV, counted from the conduction-band bottom into the gap. With the Fermi level there, the K vacancy (−) costs nothing. This is in the growth that favours n-type doping most, with chemical potentials, counted from the elements at 0 K, of 0.00 eV for K, −0.62 eV for Li, −0.27 eV for Nb and −4.77 eV for O, in equilibrium with elemental K, solid KLi₆NbO₆ from OQMD and solid LiNbO₂ from the Materials Project.", "In that growth, with the Fermi level at the conduction-band bottom, the formation energies, in the order in which the acceptors would pin it, are −1.16 eV for the K vacancy (−), −0.82 eV for the Li vacancy (−), −0.76 eV for O on K (3−), 0.06 eV for Li on Nb (4−), 0.11 eV for the Nb vacancy (5−), 0.33 eV for interstitial O (2−), 0.53 eV for O on Li (3−), 1.98 eV for the Nb vacancy (4−, spin 1/2), 1.99 eV for Li on Nb (3−, spin 1/2), 1.71 eV for O on K (2−, spin 1/2), 4.79 eV for O on Nb (5−), 2.93 eV for O on Li (2−, spin 1/2), 6.41 eV for O on Nb (4−, spin 1/2), 7.86 eV for Nb on O (3−), 2.79 eV for interstitial O (−, spin 1/2), 6.91 eV for Nb on O (2−, spin 1/2), 4.28 eV for Li on O (−), 4.34 eV for O on K (−), 4.78 eV for O on Li (−), 6.06 eV for K on O (−), 12.73 eV for O on Nb (2−, spin 1/2), 7.12 eV for Nb on O (−) and 15.80 eV for O on Nb (−, spin 1). Where a defect costs more at a greater charge, by these energies it never takes that charge with the Fermi level in the gap. For a lower form of O on Li (3−) and O on Nb (3−) there is only a rough estimate from PBEsol, by which each would pin the Fermi level later. Around the K vacancy (−), one K atom nearby moves 1.5 Å, to lie between two empty sites, and then has 8 O at 2.76 to 3.35 Å and 4 Li at 3.14 Å.", "O on K (+), O on Nb (3+) and O on Nb (2+) are left out, since each doesn't hold that charge here, and takes electrons from the valence band or from distant atoms. O on Nb (7−), O on Nb (6−), K on O (3−), K on O (2−), Li on O (3−) and Li on O (2−) are left out, since each doesn't hold that charge here, and gives electrons to the conduction band or to distant atoms. Whether a defect holds a charge was tested only in PBEsol or r²SCAN, so a state that is left out might be held with the Fermi level between r²SCAN's band edge and HSE06's. A hole or an electron in a wide orbital that is made of a band's own states is taken to move with that band's edge from r²SCAN to HSE06. The formation energies above include that change, which is 0.77 eV for K on O (−), 0.77 eV for Li on O (−) and 0.77 eV for Nb on O (3−)."]}, "run_times": {"this_property": ["Our DFT code, r²SCAN single point (22 atoms, 48 k-points): 10 s on 4 vCPUs (AMD EPYC).", "Our DFT code, HSE06 single point with band energies (22 atoms, 24 k-points, bands at 5 k-points): 2.1 min on 16 vCPUs (AMD EPYC).", "Our DFT code, r²SCAN single point with band energies (22 atoms, 75 k-points, bands at 4 k-points): 7 s on 16 vCPUs (AMD EPYC).", "Our DFT code, r²SCAN DFPT Γ-point phonons, permittivity and Born charges with their ground state (22 atoms, 48 k-points, further k-points of its own for the field's response): 42 s on 16 vCPUs (AMD EPYC).", "pydefect, finite-size charge corrections, 220 runs: 2 to 4 s each on 4 vCPUs, summing to 9.2 min.", "Its runs, timed or not, include those on the perfect crystal, and any on an element, but not those behind its hull of competing phases."]}}